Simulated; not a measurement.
{"formula": "Nb8Sn2Ge", "space_group": "C2/m", "property": "orbital make-up of the electronic states", "method": {"name": "r²SCAN, with Löwdin's projections of the states", "program": "our DFT code", "known_error": "In our tests on 61 crystals, our DFT code and VASP agreed within 0.05 eV on a centre and 1 point on a share nine times in ten, but another choice of orbitals often changes a share by 10 to 60% of itself, and typically moves a centre by 0.1 eV, or by 0.3 for an early metal's d and 0.7 for a metal's p."}, "notes": ["Our DFT code projects the states on free atoms' orbitals, made orthogonal by Löwdin's method, and our own script averages over energy, so counts and shares are approximate.", "A shell's centre is the mean energy of the middle 80% of its filled states, over all its element's atoms, and its marks are the means around their 10% and 90% points. Its count includes its share of the bonds, so a formally empty shell has one too.", "Energies are from the Fermi level, and states are counted down to −17 eV. A shell may have gaps between its marks, so its centre is a mean and needn't be a level. Weight in a distant band can pull a mark far out, and the centre too.", "Densities of states are of both spins, and are converged to about 5%, except beside narrow peaks and in dips. Those at the Fermi level are averaged over about 0.1 eV, so beside a steep edge they take in its tail.", "The rest of the states lies in shells that aren't named, such as most elements' outer s, or in no orbital, as between the atoms. Most metals' empty p shells aren't projected on, so their neighbours' counts and shares take in part of that weight.", "These states are calculated without spin–orbit coupling, which would split Sn 5p."], "structure": {"cell": {"a": 15.906, "b": 4.845, "c": 5.261, "beta": 94.81}, "sites": [["Nb", "4i", 0.0865, 0, 0.5225], ["Nb", "4i", 0.1718, 0, 0.0994], ["Nb", "4i", 0.2665, 0, 0.6627], ["Nb", "4i", 0.4557, 0, 0.7467], ["Sn", "4i", 0.3535, 0, 0.2075], ["Ge", "2a", 0, 0, 0]], "relaxed_in": "r²SCAN", "starting_structure": "a calculated one from the Alexandria database"}, "values": {"filled_shells": {"Nb 4d": {"electrons_per_atom": 4.3, "centre_eV": -1.9, "lower_mark_eV": -4.4, "upper_mark_eV": -0.4}, "Sn 5s": {"electrons_per_atom": 1.2, "centre_eV": -8.35, "lower_mark_eV": -9.1, "upper_mark_eV": -5.1}, "Sn 5p": {"electrons_per_atom": 2.8, "centre_eV": -3.3, "lower_mark_eV": -4.9, "upper_mark_eV": -1.1}, "Ge 4s": {"electrons_per_atom": 1.3, "centre_eV": -9.28, "lower_mark_eV": -10.0, "upper_mark_eV": -5.7}, "Ge 4p": {"electrons_per_atom": 2.9, "centre_eV": -3.3, "lower_mark_eV": -5.1, "upper_mark_eV": -1.1}}, "states_at_the_fermi_level_per_eV_per_atom": 0.66, "mean_states_per_eV_per_atom_in_ranges_from_the_fermi_level": {"−1.5 to 0 eV": 1.02, "−0.3 to 0 eV": 0.79, "0 to 0.3 eV": 0.5, "0 to 1.5 eV": 0.6}, "shares_at_the_fermi_level_percent": {"Nb 4d": 88, "Sn 5p": 3, "Ge 4p": 2, "Sn 5s": 1, "the rest": 6}, "states_at_the_fermi_level_per_eV_per_atom_of_its_element": {"Nb 4d": 0.8, "Sn 5s": 0.028, "Sn 5p": 0.12, "Ge 4s": 0.018, "Ge 4p": 0.11}}, "ground_state": {"method": "r²SCAN", "program": "our DFT code", "energy_above_hull_meV_per_atom": 112, "magnetic_order": "none"}, "notes_on_the_results": {"notes": ["Within 1.5 eV of the Fermi level the density of states, per eV and atom and averaged over about 0.1 eV, is highest (1.27) at −1.45 eV. It stays above half of that from −2.88 to +0.03 eV, which reaches beyond those 1.5 eV. Within 1.5 eV of the Fermi level it is lowest (0.45) at +0.20 eV."]}, "run_times": {"this_property": ["Our DFT code, r²SCAN single point with density of states (11 atoms, 448 k-points, 2,548-point k-mesh for the density of states): 53 s on 16 vCPUs (AMD EPYC)."]}}